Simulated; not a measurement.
{"formula": "YbNi2Ge2", "space_group": "I4/mmm", "property": "surface energy and work function", "of": {"face": "(0 0 1)", "terminations": ["Ge, with 2 Ni at 1.19 Å beneath it as cut", "Yb, with Ge at 1.28 Å beneath it as cut"]}, "method": {"name": "r²SCAN on a slab", "program": "dft", "known_error": "In our r²SCAN tests, work functions were 0.2 eV too low on average and up to 0.7 (37 faces of 16 crystals), and five elements' mean surface energies within 21% of measurement; compounds' are untested."}, "notes": ["The slab has no spin, so any moment that Ni would take up at the face is left out.", "The surface stress is rough: in our test on one face of a metal, it went from 0.8 to 1.9 N/m with the mesh and the thickness.", "The cut breaks 24.8 Yb–Ge (3.11 Å), 24.8 Yb–Ni (3.18 Å) and 6.2 Ge–Ge (2.55 Å) bonds per nm², for the two new faces together.", "The slab's two sides differ, so its energy and stress are their means, and any pair of numbers is in the order of the terminations.", "The slab is bare and stoichiometric. A learned potential (PET-OMat) chose its cut and starting positions, from which r²SCAN relaxed it, with its middle held. A reconstruction may have been missed, and no other thickness was tried.", "The values leave out spin–orbit coupling.", "The remaining notes are on the crystal's structure and ground state.", "r²SCAN binds trivalent Yb too weakly, by about 0.6 eV for each Yb atom beyond its usual error, and divalent YbCl₂ by 0.4, in our tests against measurement. It also puts Yb's filled 4f levels too high, which narrows the gap of a compound of divalent Yb or closes it."], "caution": "The crystal's structure or ground state is in some doubt; see the notes after the results.", "values": {"mean_surface_energy_J_per_m2": 1.38, "work_function_eV": [4.55, 2.63], "mean_tensile_surface_stress_averaged_over_directions_N_per_m": 0.4, "outer_atoms_move_out_from_slab_middle_A": [{"Ge": -0.09}, {"Yb": -0.31}]}, "structure": {"cell": {"a": 4.012, "c": 9.882}, "sites": [["Yb", "2a", 0, 0, 0], ["Ni", "4d", 0, 0.5, 0.25], ["Ge", "4e", 0, 0, 0.3709]], "relaxed_in": "r²SCAN", "starting_structure": "a calculated one from the Materials Project", "slab": {"atoms": 15, "thickness_A": 14.8, "surface_cell": {"a": 4.01, "b": 4.01, "gamma": 90.0}}}, "ground_state": {"method": "r²SCAN", "program": "dft", "energy_above_hull_meV_per_atom": 0, "magnetic_order": "none"}, "notes_on_the_results": {"notes": ["Another cut of this face gives 1.42 J/m².", "The remaining notes are on the crystal's structure and ground state.", "Spin–orbit coupling takes the ground state's density of states at the Fermi level from 0.87 to 1.34 per eV per atom. So large a change may come from a sharp peak, and is then unreliable."]}, "run_times": {"this_property": ["The learned potential PET-OMat, first guess at the structure, which DFT may not use (5 atoms): 13 s on 4 vCPUs (AMD EPYC).", "The learned potential PET-OMat, screening and relaxations of candidate slabs, 3 runs (at most 112 atoms): from 35 s (1 face) to 3.0 min (13 faces) on 16 vCPUs (AMD EPYC), summing to 4.3 min.", "r²SCAN relaxation in a fixed cell, 5 runs (cell with vacuum, 5 steps): from 30 s (15 atoms, 81 k-points) to 1.8 min (30 atoms, 45 k-points) on 16 vCPUs, summing to 4.8 min.", "r²SCAN single point, 6 runs: from 43 s (10 atoms, 1,400 k-points) to 3.7 min (30 atoms, 98 k-points, cell with vacuum) on 16 vCPUs, summing to 9.3 min.", "r²SCAN single point, 4 runs: from 27 s (5 atoms, 14×14×14 k-mesh) to 2.1 min (5 atoms, 2,548 k-points) on 4 vCPUs (Intel Xeon), summing to 6.1 min.", "Together these used 5.3 vCPU-hours.", "These runs were for 5 cuts of its faces together."]}}